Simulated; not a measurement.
{"formula": "Mn2CrGa", "space_group": "P4/mmm", "property": "magnetic ground state among collinear orders", "method": {"name": "r²SCAN", "program": "dft", "known_error": "On metals of V to Ni other than oxides and halides in our tests, it told rightly whether a magnet has a net moment or is an antiferromagnet in 82 of 96, made strong magnets' net moments 14% too large on average, and gave moments to 13 of 22 that have no magnetic order. Its competing phases and elements may have used any of our builds. Put on one zero, their energies agreed within 0.13 meV per atom in nine of ten, but about one magnetic run in fifty ended in another state."}, "notes": ["The moments are spins alone, and a site's is that within a sphere whose radius is about 0.4 of its atom's shortest bond.", "Moments that are too large can reverse the polarisation's sign, as they do in iron.", "r²SCAN puts the magnetic metals Cr, Fe and Co too low in energy beside many of their compounds, so one that has been made can seem unstable, most of all where that element is among its competing phases.", "In our tests r²SCAN made most magnetic metals' net moments too large, a few by over half. A weak moment can be several times too large, and even a large one may not be real.", "r²SCAN's large moments on Mn made several metals' volumes over 5% too large in our tests."], "caution": "Some of these results are doubtful; see the notes after them.", "structure": {"cell": {"a": 3.129, "c": 5.929}, "sites": [["Mn", "2g", 0, 0, 0.2451], ["Cr", "1c", 0.5, 0.5, 0], ["Ga", "1d", 0.5, 0.5, 0.5]], "relaxed_in": "r²SCAN", "starting_structure": "a calculated one from the Alexandria database"}, "values": {"magnetic_order": "ferrimagnetic", "kind_of_order_is_decided_in_this_method": true, "net_moment_μB_per_formula_unit": 4.15, "magnetisation_T": 0.83, "site_moments_μB": {"Mn": 3.71, "Cr": -3.1, "Ga": -0.09}, "spin_polarisation_at_fermi_level_percent": -15, "list_of_orders": [{"order": "the ground state's order (spins opposed in all of the Cr–Mn pairs at 2.65 Å, none of the Mn–Mn pairs at 2.90 Å and none at 3.02 Å)", "energy_meV_per_magnetic_atom": 0}, {"order": "spins opposed in all of the Cr–Mn pairs at 2.65 Å, none of the Mn–Mn pairs at 2.90 Å and all at 3.02 Å", "energy_meV_per_magnetic_atom": 74}, {"order": "spins opposed in half of the Cr–Mn pairs at 2.65 Å, all of the Mn–Mn pairs at 2.90 Å and none at 3.02 Å", "energy_meV_per_magnetic_atom": 172}]}, "ground_state": {"method": "r²SCAN", "program": "dft", "energy_above_hull_meV_per_atom": 50}, "notes_on_the_results": {"notes": ["By their coarse meshes of k-points, the list's energies can be several meV off.", "The polarisation is averaged over about 0.1 eV, and is negative since it favours the minority spin.", "The crystal lies 50 meV per atom above another structure of this formula, one built by analogy with a form of Mn₂CrAl, in space group Fm-3m.", "Spins are opposed in all of the Cr–Mn pairs at 2.65 Å and in none of the Mn–Mn pairs at 2.91 Å.", "This is the lowest state found from 19 collinear starts. The list's distances and energies, per Mn or Cr atom, are from rougher runs with fewer k-points, on the structure relaxed from parallel spins. Some spins of a parallel start turned over by themselves, so there is no relaxed parallel state to compare with. The list leaves out further states, from +180 up."]}}